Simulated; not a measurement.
{"film": "amorphous Ga–Zn oxide (Ga:Zn = 1:1)", "defect": "an oxygen vacancy", "method": "Plane-wave PAW DFT in VASP 6.6.1, with the potentials In_d, Ga_d_GW, Zn, O and H, at 450 eV, in a periodic amorphous cell of about 72 metal atoms, made self-consistent at the one k-point (¼, ¼, ¼). Each run begins with a rough one in PBEsol, which in a charged cell gives a BRMIX warning, as it starts from neutral atoms. Every run is a single point at a structure that r²SCAN relaxed in our DFT code, in a cell that a learned potential had quenched. A defect's structure is a minimum from a search about one site. It needn't be the lowest there, nor its charge the stable one. The cell has one defect for about 100 O, and a uniform background cancels any charge. Its O are matched to the perfect film's by the least movement, which also names any vacant site, and a distance from the defect is from the nearest of that site and its H. r²SCAN and LAK are meta-GGAs, and HSE06 is a screened hybrid. A hyperfine coupling, as ESR or ENDOR sees it, is between the cell's one unpaired electron and a nucleus, with the atoms at rest, scalar relativity and no spin–orbit coupling. It has an isotropic (Fermi contact) part and a dipolar one, and its principal values include both. The core's polarisation is included for O, and left out for the metals. The nuclear g-factors are 5.586 for ¹H, −0.758 for ¹⁷O, 1.231 for ¹¹⁵In, 1.344 for ⁶⁹Ga and 0.350 for ⁶⁷Zn, from PySCF's table. An atom's spin is that within its own sphere, so the atoms' spins add up to less than one, and H's small sphere holds only about 37% of a neutral H atom's. The spread is the share of the atoms over which the spin lies, by the participation ratio of their spins' sizes. The pattern's standard deviation is that in field of all the ESR lines together, resolved splittings included, from the couplings of all the cell's In, Ga and H, taken as those isotopes, over all directions, at a g of 2 and in a much greater field. It isn't one line's width, and where one nucleus gives most of it, ESR may see separate lines. In, Ga and Zn count as bonded to O within 2.65, 2.35 and 2.5 Å, and to H within 2.45, 2.2 and 2.25, and H to O within 1.3.", "film's_making": "The film is modelled by 8 cubic, periodic and stoichiometric cells of 162 atoms, with no surface and no hydrogen of their own. A learned potential cooled each from a melt, at 10 K/ps from 1,900 to 700 K, at no pressure. r²SCAN relaxed the cells to zero pressure, though a cube keeps a shear stress of about 1 GPa, and aged them: it put a vacancy (neutral, and +2) or a proton at each O, or a hydride beside each metal atom, relaxed, undid that and relaxed again, and kept any form that was over 0.04 eV lower with no O–O or metal–metal bond. A wider search can still find lower ones. A sputtered or ALD film isn't made so, and its structure may differ.", "known_errors": "Such a form is almost never the stable one, and many sites have none. Of about 2,100, 99% lay over the mean of the two neighbouring charges in HSE06, and a neutral H atom by 1.7 to 3.2 eV. In eight small radicals in r²SCAN, each element's largest principal values were on average within 3% of those of PySCF with all electrons. In another, whose spin lies in a p orbital of O, r²SCAN's isotropic part there was 50% too large, and HSE06's 4%. At a Zn with spin in its d shell, the core's term that is left out can exceed the isotropic coupling. In six defects' cells in r²SCAN, four k-points moved the largest isotropic coupling by at most 3%, though in three the gap closed, so a larger cell, which wasn't tried, might not hold the electron so. LAK's and HSE06's values are at r²SCAN's structure, and would differ at their own. No second code has repeated a film.", "lab_check": "Against the largest principal values at ten nuclei, of interstitial Zn in ZnSe, H in CaF₂, muonium in MgO and the radicals ZnH, GaO and InO, HSE06's median miss was 5%, with eight within 30%, which passes our bars of 15% and three quarters. r²SCAN's was 5%, and LAK's 6%. But the only Ga and In among them, in GaO and InO, were 46 and 68% too small in HSE06, 30 and 44% in r²SCAN, and 10 and 12% in LAK. We found no measured coupling of a vacancy, or in a film.", "series": "Hyperfine couplings: oxygen vacancies in amorphous Ga–Zn oxide (Ga:Zn = 1:1)", "cell": {"name": "cell 5, site 85", "atoms_with_no_defect": "Ga36 Zn36 O90", "side_Å": 12.7, "film's_density_g/cm³": 5.17}, "charge": "+1", "metals_about_the_vacant_site_in_the_perfect_film": "Ga2Zn", "atoms_within_4_Å_of_the_defect_or_described_below,_by_their_numbers_in_this_cell,_xyz_in_Å": "the vacant site: 0.00 0.00 0.00; Ga 28: 1.41 0.81 -0.12; Ga 9: 0.11 -1.23 -1.37; O 103: 1.53 0.57 1.77; Zn 58: -0.31 -0.63 2.41; O 127: -2.52 0.32 0.37; O 86: 1.01 0.11 -2.43; O 117: -1.13 -2.46 -0.25; O 130: 1.05 2.59 -0.32; O 72: -1.37 -0.76 -2.43; O 143: 1.33 -2.51 -0.88; O 74: 0.85 -2.04 2.00; Ga 7: -2.60 -1.54 0.41; O 145: -1.66 2.19 -1.78; Zn 64: -0.73 1.02 -3.05; O 138: 3.18 0.67 -1.06; Ga 5: 0.40 -3.40 0.65; O 73: -2.27 -1.44 2.26; Ga 34: -3.08 1.40 -0.98; O 124: -1.11 1.04 3.22; Zn 62: 2.61 -1.13 2.15; Zn 45: -2.74 0.53 2.31; Zn 54: -0.49 3.49 -1.01; Ga 1: 2.79 0.04 -2.86; Ga 14: 2.14 1.68 3.19; Zn 65: 1.70 -4.28 -1.79", "about_this_form": ["A wider search in r²SCAN has since found a lower form at this site and charge."], "electrons": "one more than O²⁻, OH⁻, H⁻ and H₂ need", "spin's_spread": {"r²SCAN": 0.041, "LAK": 0.041, "HSE06": 0.037}, "atom_with_the_most_spin_in_its_sphere": {"r²SCAN": "Ga 28", "LAK": "Ga 28", "HSE06": "Ga 28"}, "nuclei,_which_are_any_H_and_the_atoms_with_the_most_spin_or_contact_density": [{"nucleus": "⁶⁹Ga of atom 28", "neighbours": "O at 1.83, 1.91 and 2.01 Å; nearest metal Ga at 2.72 Å", "from_the_defect_Å": 1.63, "in_the_perfect_film": "O at 1.81, 1.82, 1.88 and 1.95 Å; nearest metal Zn at 2.93 Å", "moved_from_there_Å": 0.24, "spin_in_s,_p_and_d": {"r²SCAN": "0.108 0.092 0.008", "LAK": "0.111 0.093 0.007", "HSE06": "0.114 0.096 0.010"}, "isotropic_coupling_MHz": {"r²SCAN": 2112, "LAK": 2167, "HSE06": 2191}, "principal_values_MHz": {"r²SCAN": [2051, 2053, 2232], "LAK": [2101, 2104, 2297], "HSE06": [2127, 2129, 2317]}}, {"nucleus": "¹⁷O of atom 86", "neighbours_(and_how_many_O_each_metal_has)": "Ga at 1.83 Å (4 O), Ga at 1.94 Å (4 O), Zn at 2.05 Å (4 O)", "from_the_defect_Å": 2.64, "in_the_perfect_film": "Ga at 1.79 Å (4 O), Ga at 1.92 Å (5 O), Zn at 2.01 Å (4 O)", "moved_from_there_Å": 0.22, "spin_in_s,_p_and_d": {"r²SCAN": "0.010 0.114 0.000", "LAK": "0.010 0.115 0.000", "HSE06": "0.011 0.114 0.000"}, "isotropic_coupling_MHz": {"r²SCAN": -91, "LAK": -96, "HSE06": -91}, "principal_values_MHz": {"r²SCAN": [-68, -69, -137], "LAK": [-74, -74, -139], "HSE06": [-68, -68, -137]}}, {"nucleus": "⁶⁹Ga of atom 9", "neighbours": "O at 1.83, 1.88, 1.94 and 2.08 Å; nearest metal Ga at 2.72 Å", "from_the_defect_Å": 1.84, "in_the_perfect_film": "O at 1.85, 1.85, 1.89, 1.92 and 2.18 Å; nearest metal Zn at 2.85 Å", "moved_from_there_Å": 0.07, "spin_in_s,_p_and_d": {"r²SCAN": "0.021 0.043 0.018", "LAK": "0.020 0.042 0.017", "HSE06": "0.022 0.046 0.018"}, "isotropic_coupling_MHz": {"r²SCAN": 390, "LAK": 362, "HSE06": 398}, "principal_values_MHz": {"r²SCAN": [352, 357, 461], "LAK": [321, 326, 439], "HSE06": [359, 364, 472]}}, {"nucleus": "¹⁷O of atom 103", "neighbours_(and_how_many_O_each_metal_has)": "Ga at 1.90 Å (4 O), Ga at 1.91 Å (3 O), Zn at 2.05 Å (4 O), Zn at 2.30 Å (5 O)", "from_the_defect_Å": 2.41, "in_the_perfect_film": "Ga at 1.86 Å (4 O), Ga at 1.88 Å (4 O), Zn at 2.02 Å (4 O), Zn at 2.28 Å (5 O)", "moved_from_there_Å": 0.26, "spin_in_s,_p_and_d": {"r²SCAN": "0.008 0.049 0.000", "LAK": "0.008 0.053 0.000", "HSE06": "0.009 0.047 0.000"}, "isotropic_coupling_MHz": {"r²SCAN": -74.9, "LAK": -75.4, "HSE06": -75.6}, "principal_values_MHz": {"r²SCAN": [-65.0, -65.2, -94.3], "LAK": [-65.6, -66.0, -94.5], "HSE06": [-65.7, -66.2, -95.1]}}, {"nucleus": "⁶⁹Ga of atom 14", "neighbours": "O at 1.81, 1.84, 1.88 and 1.90 Å; nearest metal Zn at 3.03 Å", "from_the_defect_Å": 4.19, "in_the_perfect_film": "O at 1.81, 1.83, 1.86 and 1.87 Å; nearest metal Ga at 3.08 Å", "moved_from_there_Å": 0.17, "spin_in_s,_p_and_d": {"r²SCAN": "0.004 0.006 0.002", "LAK": "0.004 0.006 0.002", "HSE06": "0.004 0.006 0.002"}, "isotropic_coupling_MHz": {"r²SCAN": 75.7, "LAK": 68.8, "HSE06": 66.5}, "principal_values_MHz": {"r²SCAN": [71.0, 71.5, 84.5], "LAK": [63.9, 64.3, 78.0], "HSE06": [62.0, 62.4, 75.2]}}, {"nucleus": "⁶⁷Zn of atom 65", "neighbours": "O at 2.02, 2.02, 2.08, 2.10 and 2.12 Å; nearest metal Ga at 2.90 Å", "from_the_defect_Å": 4.94, "in_the_perfect_film": "O at 2.00, 2.03, 2.08, 2.09 and 2.13 Å; nearest metal Ga at 2.92 Å", "moved_from_there_Å": 0.07, "spin_in_s,_p_and_d": {"r²SCAN": "0.002 0.002 0.004", "LAK": "0.002 0.002 0.003", "HSE06": "0.002 0.002 0.002"}, "isotropic_coupling_MHz": {"r²SCAN": 9.0, "LAK": 9.0, "HSE06": 7.6}, "principal_values_MHz": {"r²SCAN": [7.8, 8.6, 10.5], "LAK": [7.9, 8.6, 10.5], "HSE06": [6.8, 7.3, 8.8]}}], "ESR_pattern's_standard_deviation_mT": {"whole": {"r²SCAN": 85.9, "LAK": 87.9, "HSE06": 89.1}, "without_the_nucleus_that_adds_most": {"r²SCAN": 16.0, "LAK": 14.9, "HSE06": 16.3}}, "run_times": ["r²SCAN single point with spin, and hyperfine couplings, in VASP (161 atoms): 1,372 s on 16 vCPUs (AMD EPYC).", "LAK single point with spin, and hyperfine couplings, in VASP (161 atoms): 1,296 s on 16 vCPUs (Intel Xeon).", "HSE06 single point with spin, and hyperfine couplings, in VASP (161 atoms): 2,392 s on 32 vCPUs (AMD EPYC)."]}